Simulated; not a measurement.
{"material": "amorphous Ti₅₆Al₄₄ oxide", "nominal_atomic_percent": {"Al": 15.83, "O": 64.03, "Ti": 20.14}, "how_its_cells_were_made": "The learned potential PET-MAD-S 1.6 cooled 6 melts of about 101 atoms (starting temperature 3100 to 3600 K) at 67 to 78 K/ps, with its pressure corrected to DFT's, to 45% of their starting temperature, and then to 300 K in a few ps. VASP, in r²SCAN+rVV10 without spin, then relaxed each glass's atoms and volume at 0 K. Springs kept the hot anions from pairing. So fast a quench leaves more disorder than a real glass has, and the composition may really crystallise or unmix.", "cells": 6, "density": {"method": "The volume that VASP's r²SCAN+rVV10 gave after the learned potential's quench.", "known_error": "It was 4% from the measured density (root mean square) in 45 oxide glasses and dense films.", "g_per_cm3": 3.62}, "thermal_conductivity": {"method": "Calculated by the harmonic theory of Allen and Feldman, in r²SCAN+rVV10 without spin, by our plane-wave PAW DFT code. That relaxed each cell's atoms again at its volume, to 0.003 eV/Å, and found its force constants by perturbation theory, at 500 eV and Γ. They were interpolated to 4×4×4 wavevectors, with the long-ranged forces of the Born charges. A mode's diffusivity sums its couplings to the others by the heat flux, and we gave that sum's delta function a Gaussian's standard deviation of 1.3 to 1.4 meV, which is four spacings of the lower half of the modes. The modes have Bose–Einstein statistics, and the structure is frozen at every temperature. Anharmonicity, the long free paths of sound waves, any electrons' heat and a film's interfaces are left out.", "known_error": "It usually reads low, and it failed its check on films. For about 55 bulk oxide glasses at room temperature, it gave a median 0.8 of the measured value, and 0.65 to 1.1 for eight in ten. About a quarter of those were measured as diffusivities, which we multiplied by our own heat capacities. For 19 oxide and nitride films the median was 0.8 too, but that range was 0.5 to 1.6, and it predicted the changes between one laboratory's films no better than assuming none. In–Zn and In–Ga–Zn oxides read 0.45 to 0.75, and no oxide of Hf or Zr could be checked. Other temperatures are nearly unchecked, and the cold values can be much lower still, as Si₃N₄'s was at 100 K.", "numerical_tests": "In tests on three to fourteen oxide cells each, other k-points, a higher cutoff or HSE06 moved the value at 300 K by under 2%. Twice the atoms moved Al₂O₃'s by 2%, and SiO₂'s by −1 ± 8%. VASP's force constants, with our own sum, agreed within 3% in two cells.", "at_300_k_w_per_m_k": 1.31, "its_standard_error_over_the_cells": 0.03, "by_cell_at_300_k_w_per_m_k": {"1": 1.43, "2": 1.33, "3": 1.29, "4": 1.29, "5": 1.18, "6": 1.31}, "thermal_diffusivity_at_300_k_mm2_per_s": 0.506, "by_temperature_w_per_m_k": {"100 K": 0.532, "150 K": 0.818, "200 K": 1.03, "250 K": 1.19, "300 K": 1.31, "400 K": 1.45, "500 K": 1.54, "600 K": 1.59}}, "minimum_thermal_conductivity": {"method": "Cahill and Pohl's formula, for comparison, with the speeds of sound from Voigt's averages of VASP's r²SCAN+rVV10 elastic constants. For those a learned potential proposed how the ions follow a strain.", "known_error": "For about 75 oxides and nitrides, the value at 300 K was a median 1.0 times the measured one, and 0.7 to 1.6 for eight in ten. Such cells' Young's moduli average about a fifth under the measured ones, so the speeds are probably a tenth low.", "longitudinal_and_transverse_speeds_km_per_s": [7.22, 3.9], "at_300_k_w_per_m_k": 1.3, "at_high_temperature_w_per_m_k": 1.7}, "thermodynamics": {"method": "Our harmonic sums over the same r²SCAN+rVV10 modes of our DFT code, at constant volume.", "known_error": "They weren't checked against measurements. They leave out anharmonicity, expansion, the glass transition and the configurational entropy.", "heat_capacity_j_per_g_k": {"100 K": 0.225, "150 K": 0.387, "200 K": 0.523, "250 K": 0.63, "300 K": 0.712, "400 K": 0.821, "500 K": 0.885, "600 K": 0.925}, "vibrational_entropy_at_300_k_j_per_k_and_mole_of_atoms": 15.1, "zero_point_energy_mev_per_atom": 81.9}, "vibrations": {"method": "Our sums over the same harmonic r²SCAN+rVV10 modes and Allen–Feldman diffusivities of our DFT code, with the cells pooled. A participation ratio is 1 where all atoms share a mode's energy equally.", "known_error": "They weren't checked against measurements. In four cells of various glasses, VASP's wavenumbers agreed within about 5 cm⁻¹ (root mean square). So small a cell describes the lowest band poorly, and overstates a localised mode's participation ratio.", "columns": ["per cent of the modes", "their mean diffusivity in mm²/s", "per cent of the conductivity at 300 K", "their mean participation ratio at Γ", "per cent of the infrared intensity at Γ, by the Born charges of every cell"], "by_wavenumber_per_cm": {"0 to 100": [3.3, 1.08, 10.0, 0.32, 0.6], "100 to 200": [12.8, 0.657, 23.0, 0.43, 2.8], "200 to 300": [16.4, 0.548, 22.9, 0.48, 9.0], "300 to 400": [15.6, 0.478, 17.0, 0.48, 16.2], "400 to 500": [13.8, 0.414, 11.3, 0.44, 20.3], "500 to 600": [12.5, 0.361, 7.5, 0.42, 19.7], "600 to 700": [10.1, 0.297, 4.1, 0.35, 15.1], "700 to 800": [7.3, 0.297, 2.3, 0.27, 8.3], "800 to 900": [5.8, 0.296, 1.5, 0.21, 5.3], "900 to 1000": [2.3, 0.232, 0.4, 0.09, 2.5], "1000 to 1100": [0.1, 0.086, 0.0, 0.02, 0.1]}}, "dielectric_response": {"method": "Perturbation theory in r²SCAN+rVV10 by our DFT code, on a shifted 2×2×2 mesh, with the ions' part from the harmonic modes at Γ. One soft mode can dominate that part in a cell, so these are medians over every cell.", "known_error": "These weren't themselves checked against measurements. In 356 oxide cells both constants were a median 2% above those of a method in VASP, whose static constant erred by about 25% against measured oxides. That one was 1.6 to 1.8 times too high for five of nine films with much La or Zr, and only 0.4 to 0.6 of the four highest measured constants, those of Nb₂O₅, SrTa₂O₆, LaLuO₃ and a bismuth borate.", "electronic_dielectric_constant": 4.31, "static_dielectric_constant": 17.6, "mean_born_charges_e": {"Al": 3.17, "O": -2.26, "Ti": 4.71}}, "run_times": ["r²SCAN+rVV10 relaxation, perturbation theory with a field and Allen–Feldman sums in our DFT code, 6 runs (100 to 103 atoms): 401 to 503 s each on 16 vCPUs (AMD EPYC)."]}